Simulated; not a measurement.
{"formula": "Hf3Ti2Sn", "space_group": "Cmmm", "property": "orbital make-up of the electronic states", "method": {"name": "r²SCAN, with Löwdin's projections of the states", "program": "our DFT code", "known_error": "In our tests on 61 crystals, our DFT code and VASP agreed within 0.05 eV on a centre and 1 point on a share nine times in ten, but another choice of orbitals often changes a share by 10 to 60% of itself, and typically moves a centre by 0.1 eV, or by 0.3 for an early metal's d and 0.7 for a metal's p."}, "notes": ["Our DFT code projects the states on free atoms' orbitals, made orthogonal by Löwdin's method, and our own script averages over energy, so counts and shares are approximate.", "A shell's centre is the mean energy of the middle 80% of its filled states, over all its element's atoms, and its marks are the means around their 10% and 90% points. Its count includes its share of the bonds, so a formally empty shell has one too.", "Energies are from the Fermi level, and states are counted down to −17 eV. A shell may have gaps between its marks, so its centre is a mean and needn't be a level. Weight in a distant band can pull a mark far out, and the centre too.", "Densities of states are of both spins, and are converged to about 5%, except beside narrow peaks and in dips. Those at the Fermi level are averaged over about 0.1 eV, so beside a steep edge they take in its tail.", "The rest of the states lies in shells that aren't named, such as most elements' outer s, or in no orbital, as between the atoms. Most metals' empty p shells aren't projected on, so their neighbours' counts and shares take in part of that weight.", "These states are calculated without spin–orbit coupling, which would split Hf 5d and Sn 5p.", "The remaining notes are on the crystal's structure and ground state.", "r²SCAN can give a metal moments that are too large, or that the real one lacks, and can choose the wrong order."], "structure": {"cell": {"a": 4.31, "b": 13.885, "c": 4.11}, "sites": [["Hf", "2a", 0, 0, 0], ["Hf", "4i", 0, 0.3314, 0], ["Ti", "4j", 0, 0.1739, 0.5], ["Sn", "2c", 0.5, 0, 0.5]], "relaxed_in": "r²SCAN", "starting_structure": "a calculated one from the Alexandria database"}, "values": {"filled_shells": {"Hf 5d": {"electrons_per_atom": 3.1, "centre_eV": -1.63, "lower_mark_eV": -4.1, "upper_mark_eV": -0.3}, "Ti 3d": {"electrons_per_atom": 2.8, "centre_eV": -1.18, "lower_mark_eV": -2.8, "upper_mark_eV": -0.3}, "Sn 5s": {"electrons_per_atom": 1.3, "centre_eV": -8.26, "lower_mark_eV": -9.3, "upper_mark_eV": -5.4}, "Sn 5p": {"electrons_per_atom": 3.1, "centre_eV": -3.09, "lower_mark_eV": -5.1, "upper_mark_eV": -1.0}}, "states_at_the_fermi_level_per_eV_per_atom": 0.54, "mean_states_per_eV_per_atom_in_ranges_from_the_fermi_level": {"−1.5 to 0 eV": 1.06, "−0.3 to 0 eV": 1.03, "0 to 0.3 eV": 0.63, "0 to 1.5 eV": 0.95}, "shares_at_the_fermi_level_percent": {"Hf 5d": 50, "Ti 3d": 36, "Sn 5p": 4, "the rest": 11}, "states_at_the_fermi_level_per_eV_per_atom_of_its_element": {"Hf 5d": 0.53, "Ti 3d": 0.58, "Sn 5s": 0.013, "Sn 5p": 0.11}}, "ground_state": {"method": "r²SCAN", "program": "our DFT code", "energy_above_hull_meV_per_atom": 50, "magnetic_order": "antiferromagnetic"}, "notes_on_the_results": {"notes": ["Within 1.5 eV of the Fermi level the density of states, per eV and atom and averaged over about 0.1 eV, is highest (1.35) at −0.30 eV. It stays above half of that from −2.58 to −0.08 eV, which reaches beyond those 1.5 eV. Within 1.5 eV of the Fermi level it is lowest (0.47) at +0.05 eV."]}, "run_times": {"this_property": ["Our DFT code, r²SCAN single point with density of states (12 atoms, 405 k-points, 2,048-point k-mesh for the density of states, spin-polarised): 2.2 min on 16 vCPUs (Intel Xeon)."]}}